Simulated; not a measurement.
{"formula": "Y2NiZn7", "space_group": "P-4m2", "property": "electric field gradients and quadrupole couplings", "method": {"name": "r²SCAN", "program": "our DFT code", "known_error": "In our tests on 74 crystals, 83 quadrupole couplings of various elements lay typically 10% from the measured ones, and within 25% four times in five, though small ones can be far off."}, "notes": ["The gradients are for atoms at rest. Vzz is the tensor's principal value of largest size. A coupling is the size of eQVzz/h, for the isotope's tabulated quadrupole moment Q (Stone, IAEA, INDC(NDS)-0833, 2021). A site's number counts its element's sites in the structure's order.", "The gradient at Ni is less sure than the known error says. In our repeats of gradients over 0.3 × 10²¹ V/m² that passed our other checks, our DFT code's and VASP's sizes differed by over a quarter at 17 of 48 sites of Ni and 12 of 44 of Ir, against 4% of all others."], "caution": "Some of these results are doubtful; see the notes after them.", "structure": {"cell": {"a": 4.047, "c": 10.498}, "sites": [["Y", "2g", 0, 0.5, 0.2429], ["Ni", "1a", 0, 0, 0], ["Zn", "1b", 0.5, 0.5, 0], ["Zn", "1c", 0.5, 0.5, 0.5], ["Zn", "1d", 0, 0, 0.5], ["Zn", "2g", 0, 0.5, 0.6392], ["Zn", "2g", 0, 0.5, 0.8705]], "relaxed_in": "r²SCAN", "starting_structure": "a calculated one from the Alexandria database"}, "values": {"sites": {"Y": {"Vzz_1e21_V_per_m2": 2.74, "asymmetry": 0.38}, "Ni": {"Vzz_1e21_V_per_m2": -2.46, "asymmetry": 0.0, "isotope": "61Ni", "quadrupole_coupling_size_MHz": 9.63, "highest_NQR_line_MHz": 4.82}, "Zn1": {"Vzz_1e21_V_per_m2": -0.84, "asymmetry": 0.0, "Vzz_axis": "along c", "isotope": "67Zn", "quadrupole_coupling_size_MHz": 2.47, "highest_NQR_line_MHz": 0.742}, "Zn2": {"Vzz_1e21_V_per_m2": -2.32, "asymmetry": 0.0, "Vzz_axis": "along c", "isotope": "67Zn", "quadrupole_coupling_size_MHz": 6.84, "highest_NQR_line_MHz": 2.05}, "Zn3": {"Vzz_1e21_V_per_m2": -2.41, "asymmetry": 0.0, "Vzz_axis": "along c", "isotope": "67Zn", "quadrupole_coupling_size_MHz": 7.12, "highest_NQR_line_MHz": 2.14}, "Zn4": {"Vzz_1e21_V_per_m2": -0.31, "asymmetry": 0.71, "Vzz_axis": "at right angles to c", "isotope": "67Zn", "quadrupole_coupling_size_MHz": 0.911, "highest_NQR_line_MHz": 0.253}, "Zn5": {"Vzz_1e21_V_per_m2": 1.46, "asymmetry": 1.0, "isotope": "67Zn", "quadrupole_coupling_size_MHz": 4.3, "highest_NQR_line_MHz": 1.14}}}, "ground_state": {"method": "r²SCAN", "program": "our DFT code", "energy_above_hull_meV_per_atom": 65, "magnetic_order": "none"}, "notes_on_the_results": {"notes": ["At Zn1, a coarser mesh of k-points changes the gradient by 10%.", "At Zn4, a coarser mesh of k-points changes the gradient by 12%.", "At Y and Ni, a coarser mesh of k-points may change the gradient by up to a quarter, or by 0.04 × 10²¹ V/m² where it is small.", "Where the asymmetry is near 1, Vzz's sign and axis say little."]}, "run_times": {"this_property": ["Our DFT code, r²SCAN single point with electric field gradients (10 atoms, 2,250 k-points): 30 s on 16 vCPUs (AMD EPYC).", "Our DFT code, r²SCAN single point with electric field gradients (10 atoms, 1,024 k-points): 49 s on 4 vCPUs (AMD EPYC).", "Together these used 11 vCPU-minutes."]}}